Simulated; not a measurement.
{"formula": "Ba3YIn2O6", "space_group": "P-3m1", "property": "optical response and colour of a metal", "method": {"name": "r²SCAN", "program": "dft", "known_error": "In our tests on 21 metals, its reflectance near 633 nm missed the measured one by 4 percentage points in the median, but by 19 to 28 in copper, TiN and AuAl₂, and in an earlier test by 38 in VN."}, "notes": ["The spectrum is that of independent particles, without local fields or spin–orbit coupling. The free electrons' damping isn't calculated, but taken as 0.1 eV. The transitions between bands are smeared by 0.1 eV, and their lifetimes, which would smooth peaks and dips, are left out.", "A reflectance is a flat surface's at normal incidence, and the colour is that of its mirror reflection in daylight. They and ε are means over polarisations. The film is free-standing and has that mean ε, and the sunlight is AM1.5G. The sphere is far smaller than the wavelength, and a value for a range is a mean over photon energy.", "The lowest plasmon is taken as the first energy at which ε₁ rises through zero with an ε₂ under 2, or under 5 if that zero is sharp. The strongest peak of energy loss can lie far higher."], "structure": {"cell": {"a": 6.134, "c": 7.119}, "sites": [["Ba", "1a", 0, 0, 0], ["Ba", "2d", "1/3", "2/3", 0.3765], ["Y", "1b", 0, 0, 0.5], ["In", "2d", "1/3", "2/3", 0.8499], ["O", "6i", 0.1683, 0.8317, 0.6873]], "relaxed_in": "r²SCAN", "starting_structure": "a calculated one from the Alexandria database"}, "values": {"unscreened_plasma_energy_of_free_electrons_eV": 1.51, "least_unscreened_plasma_energy_over_polarisations_eV": 0.59, "polarisation_of_plasmon_and_onset": "across c", "lowest_plasmon_eV": 0.87, "interband_onset_eV": 0.39, "width_of_clear_window_above_plasmon_eV": 1.61, "reflectance_percent": {"450 nm": 23, "550 nm": 14, "633 nm": 13, "650 nm": 13}, "permittivity_at_633_nm": {"ε1": 4.4, "ε2": 0.9}, "interband_ε2": {"0.5 eV": 2.4, "0.75 eV": 1.3, "1 eV": 0.72, "1.25 eV": 0.26, "1.5 eV": 0.56, "2 eV": 0.8, "3 eV": 2.7, "5 eV": 3.1}, "colour_CIELAB": {"L*": 46, "a*": 1, "b*": -14, "C*": 14}, "sunlight_absorbed_by_an_opaque_piece_percent": 84, "daylight_through_a_10_nm_film_percent": 89, "width_of_hyperbolic_range_eV": 0.47, "absorption_of_a_small_sphere_in_water_um2_per_um3": {"400 to 700 nm": 6.3, "700 to 1350 nm": 1.8}, "mean_interband_ε2_from_800_to_2500_nm": 0.95}, "ground_state": {"method": "r²SCAN", "program": "dft", "energy_above_hull_meV_per_atom": 57, "magnetic_order": "none"}, "notes_on_the_results": {"notes": ["The free electrons' plasma energy is 1.51 eV (1.8 across c and 0.6 along c). The plasmon is given for light polarised across c, where the crystal conducts best. With the transitions between bands, the lowest plasmon lies at 0.87 eV, where that polarisation's ε₁ rises through zero and ε₂, with the free electrons' part, is 0.83. By axis, the lowest plasmons are: 0.87 eV across c and none under 8 eV (a zero at 0.21 eV is too damped) along c.", "Up to 8 eV, the mean ε₂ of the transitions between bands has 5 peaks, of which the lowest in energy and the most prominent are 2.6 at 0.6 eV, 3.9 at 2.8 eV, 4.4 at 5.2 eV and 5.2 at 6.6 eV. For light polarised across c, the ε₂ of the transitions between bands first reaches 1 at 0.39 eV. It stays under 1 from the plasmon up to 2.48 eV, which is a clear window of 1.61 eV.", "At 633 nm, depending on the polarisation, it reflects 13% across c and 15% along c, a contrast of 2 points.", "Between 0.5 and 5 eV, a small sphere of it in water absorbs with its most prominent peak at 0.70 eV, where its cross-section for each volume is 23 μm² per μm³ and ε is −2.7 + 2.0i for the polarisation that absorbs most. The sphere's plasmon needs ε₁ near −3.5 and a small ε₂.", "From 0.3 eV, the lowest energy that is looked at, to 0.77 eV the crystal is hyperbolic: ε₁ is negative for one polarisation and positive for another, and in both larger in size than ε₂. The loss matters least at 0.32 eV, where ε is −23 + 9.3i across c and 3.6 + 1.0i along c. Its upper end is set by the negative ε₁, and just beyond it ε is −1.2 + 1.2i across c.", "The remaining notes are on the crystal's structure and ground state.", "The ground state's Fermi level lies about 1.0 eV below a gap of about 1.2 eV, with 1 hole between them for every 12 atoms."]}, "run_times": {"this_property": ["r²SCAN single point with independent-particle optics (12 atoms, 288 k-points, 140 bands, k·p interpolation between the k-points): 64 s on 4 vCPUs (AMD EPYC)."]}}